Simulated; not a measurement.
{"formula": "Sc2HfRh9", "space_group": "P4/mmm", "property": "electric field gradients and quadrupole couplings", "method": {"name": "r²SCAN", "program": "dft", "known_error": "In our tests on 74 crystals, 83 quadrupole couplings of various elements lay typically 10% from the measured ones, and within 25% four times in five, though small ones can be far off."}, "notes": ["The gradients are for atoms at rest. Vzz is the tensor's principal value of largest size. A coupling is the size of eQVzz/h, for the isotope's tabulated quadrupole moment Q (Stone, IAEA, INDC(NDS)-0833, 2021). A site's number counts its element's sites in the structure's order.", "Spin–orbit coupling is left out, which can move the gradients at and beside Hf. In our tests it moved some heavy elements' by next to nothing, and Bi's in Bi₂Se₃ by over half."], "caution": "Some of these results are doubtful; see the notes after them.", "structure": {"cell": {"a": 3.906, "c": 11.693}, "sites": [["Sc", "2g", 0, 0, 0.3335], ["Hf", "1a", 0, 0, 0], ["Rh", "1c", 0.5, 0.5, 0], ["Rh", "2e", 0, 0.5, 0.5], ["Rh", "2h", 0.5, 0.5, 0.3339], ["Rh", "4i", 0, 0.5, 0.1667]], "relaxed_in": "r²SCAN", "starting_structure": "a guess, made by putting other elements into another crystal's structure, and relaxing or resizing it with learned potentials"}, "values": {"sites": {"Sc": {"Vzz_1e21_V_per_m2": 0.08, "asymmetry": 0.0, "Vzz_axis": "along c", "isotope": "45Sc", "quadrupole_coupling_size_MHz": 0.436, "highest_NQR_line_MHz": 0.093}, "Hf": {"Vzz_1e21_V_per_m2": -0.67, "asymmetry": 0.0, "isotope": "177Hf", "quadrupole_coupling_size_MHz": 54.4, "highest_NQR_line_MHz": 11.7}, "Rh1": {"Vzz_1e21_V_per_m2": -4.29, "asymmetry": 0.0}, "Rh2": {"Vzz_1e21_V_per_m2": -6.11, "asymmetry": 0.16}, "Rh3": {"Vzz_1e21_V_per_m2": -5.5, "asymmetry": 0.0}, "Rh4": {"Vzz_1e21_V_per_m2": -4.85, "asymmetry": 0.07}}}, "ground_state": {"method": "r²SCAN", "program": "dft", "energy_above_hull_meV_per_atom": 0, "magnetic_order": "none"}, "notes_on_the_results": {"notes": ["At Hf, Rh1, Rh2, Rh3 and Rh4, a coarser mesh of k-points may change the gradient by up to a quarter, or by 0.04 × 10²¹ V/m² where it is small."]}, "run_times": {"this_property": ["r²SCAN single point with electric field gradients (12 atoms, 1,024 k-points): 17 s on 16 vCPUs (AMD EPYC).", "r²SCAN single point with electric field gradients (12 atoms, 486 k-points): 37 s on 4 vCPUs (AMD EPYC).", "Together these used 7.0 vCPU-minutes."]}}